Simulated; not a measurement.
{"film": "Rh", "face": "Rh(111)", "precursor": "Rh(acac)(CO)2", "co_reactants": ["(CH3)3CNH2"], "abbreviations": {"Hacac": "acetylacetone (enol), C5H8O2", "acac": "acetylacetonate, C5H7O2"}, "about": "A calculated cycle of thermal atomic layer deposition (ALD), in growth on one face of the film itself, so it says nothing of nucleation on another material. Its values are calculated, and use a measurement only where they say so. The precursor and the process may never have been tried, and volatility wasn't calculated. * marks an adsorbed species, (g) a gas and (s) a solid. Formulas show which atoms are joined, and no multiple bonds.", "caveat": "In rev-vdW-DF2's tests of this slab with Cl, CO and an adatom, a finer k-mesh than the energies' moved an energy of adsorption by up to 0.01 eV (0.6%), a wider cell (where the site was the same) by 0.04 eV (2.1%), and more held layers by 0.06 eV (3.0%), where the percentages are of those energies' mean size. The clean slab has no moment in rev-vdW-DF2, but r²SCAN+rVV10 has a magnetic state that is 3 meV an atom lower, which isn't used.", "series": ["Thermal ALD on Rh(111) with (CH3)3CNH2, in which the metal's precursor changes", "Thermal ALD on Rh(111) from Rh(acac)(CO)2, in which the co-reactant changes", "Thermal ALD from Rh(acac)(CO)2 and (CH3)3CNH2, in which the film or its face changes"], "conditions": "Rh(acac)(CO)2 at 10 Pa for 2 s, then (CH3)3CNH2 at 100 Pa for 10 s, each followed by 5 s in vacuum.", "method": {"slab": "The slab was cut from the crystal at rev-vdW-DF2's lattice (a = 3.811 Å), and is 6.6 Å thick, with its lowest 50% of atoms held.", "dft": "Plane-wave PAW DFT in our DFT code. Each adsorbed fragment and each step was calculated alone on a slab about 11 to 14 Å wide. Learned potentials proposed poses and paths, and rev-vdW-DF2 gave the structures and the adsorbates' harmonic vibrations. r²SCAN+rVV10, optB88-vdW and RPBE are single points on those. optB88-vdW is close kin to rev-vdW-DF2, so their agreement shows little. RPBE has no dispersion, and can leave a molecule unbound on those structures, which acts as a false barrier to its landing, so its kinetics means little for bulky precursors.", "network": "The steps were listed by rule: the loss of each ligand, the scissions of small fragments, chosen transfers of H and of ligands, and the ways to volatile products. A step outside that list may be faster. A metal complex or silane that any of our cycles doses is taken only in the pose in which it lands, even where a step makes it on the face. Some have a form that is lower by 0.2 to about 2 eV, so such a step can be far too slow. A larger ligand breaks down only by the one or two routes that a rough search with the learned potential PET-MAD found easiest, and takes H in one order. That choice matters: for one Ru precursor, adding other cycles' carbon fragments cut the growth 7 to 600 times, and the precursor's own deposition thousands of times.", "rates": "Harmonic transition-state theory, on the adsorbates' own modes less a saddle's lowest, with those under 50 cm⁻¹ raised to that, and ideal gases with their full entropy. There's no tunnelling, and equivalent paths count once. Diffusion and a molecule's landing in its adsorbed state are assumed to have no barrier. An atom joins or leaves a solid, with no barrier, as a bare adatom. On a flat face a lone one usually lies well above the solid, so the last ligand may leave more easily at a real step or island. A metal atom can also do so with one of the face's O, as at a kink, and in a further run with one halogen. Either can give etching, which may or may not be real. Where DFT's layers of a compound film's own elements, or of Al or Zn, gather into islands, atoms also pass straight between those and the solids, which can speed etching as well as growth, though a step's values are a lone adatom's. Other atoms first have to leave theirs.", "simulation": "Our own mean-field rate equations, with 15 sites a nm² and nothing fitted to measurements, ran from the clean face for up to 100 cycles. Residues can go on building up for thousands, so even a growth that isn't marked as still changing may later fall, or stop. By-products never return, one with a metal, Si or B but no C or H leaves no faster than its vapour pressure in that functional allows (where it isn't also a reactant, and the calculated solids and 100 Pa of O2 can make it up; RPBE's is often many powers of ten above the others', and can give false etching), and the face keeps its structure. In a cycle, residues stay on top and block the face, and a solid that their chemical potentials favour is only noted. The precursor was also run by itself, on the steps that all its cycles on this face share, and once more with its metal's carbides, nitrides, oxides and phosphides free to grow and one atomic layer of the film within reach. Any carbon of its own can also become graphite, with no barrier, in a third such run, and in no other. In those three its own O, and its N except on a nitride, are crowded as its other fragments are. No other solid has a surface of its own, so the model can miss the growth of an oxide that ends a real window. The cycles ended sooner only where they repeated exactly, or were very slow to integrate. Any others are marked as still changing if their deposit varied by over 5% plus 0.005 atoms a nm² in the last 30, unless they swing. A swing's mean can depend on the time steps. Bare foreign adatoms that are under 1e-20 a site name no solid, unless the face also holds islands of them, or bare carbon chains.", "crowding": "A fragment's binding weakens as in DFT's layers of it, or of one with the same two or more atoms other than H, and steeply beyond the densest, which a small cell can make too sharp for a large ligand. Any other, and NH3, is raised by the layer's spreading pressure times its van der Waals footprint, and if it's volatile by at most its binding. Any attraction in DFT's layers is left out, unless single atoms gather into islands. A gas with a calculated vapour pressure counts as volatile above 1e-4 Pa, a sharp switch that can itself start or stop the growth. Only this cycle's own layers lend their curves, so another cycle on this face may crowd the same fragment differently. A molecule that may lie on top of the layer takes almost no room, so one that evaporates slowly can pile up past a layer. A metal complex's saddle is raised as its reactants are, and any other by the mean of its two sides. There are no hydrogen bonds between unlike species, so NH3 and H2O are hindered too much. In 5678 of our rev-vdW-DF2 calculations of a fragment or a saddle in a layer of another, made after this rule was chosen, the mean rise was 0.52 eV, and 0.80 eV by this rule, whose mean error was 0.50 eV (77% of the rises' mean size). 40% of those layers were of O, CO, Cl or F, and 75% on pure metals. A full layer can jam, since a step's products need their whole size in it, which can give a false lack of growth. Growth can be very sensitive to those sizes: making one residue 7% smaller cut one cycle's a hundredfold, and giving fragments that differ only in H their own sizes, in place of one, moved some onsets by over 200 K, in several functionals alike. The model also assumes that H crowds only H, that bare metal atoms crowd only each other, that a co-reactant's own O, N, halogen, Si, B, Al or Zn species crowd only each other (but for O beside a halide or oxide precursor), and that all the rest crowd each other. In DFT's layers those groups do crowd each other. The assumption stands in for a real layer's defects and for reactions on top of it, so the groups' amounts can add up to more than a real face holds. One further run has a single group. Where a layer was calculated in two cells, and its lone fragment binds more strongly in the wider one than in the narrower, that gain is left out, as is any smaller repulsion."}, "checks_against_measurements": ["This model missed our pass mark against published processes (70% of each outcome right, and temperatures within 50 K, better than guessing their median and 75% in order). So did an earlier version, whose cases guided its changes. It ran at its own doses, on flat faces, and is fitted to no case, but wasn't built blind to any. Growth counted, self-limited or not, at any temperature that the paper tried, unless one foreign solid stayed favoured. The figures are rev-vdW-DF2's. Its new cases are too few for a pass. Of 6 processes that grew the metal, it grew it in 3, but all of those are just old cases with one more dose. In 6 that grew an oxide or a nitride, it grew no metal, but nothing else either. For 7 precursors, its temperatures of decomposition were a mean 219 K from the published ones (42% of the absolute temperature; +162 K with its sign), or 120 K (23%; +40 K) if their carbon can become graphite, against 85 K for guessing their median. Many of the published ones are only upper bounds, and one is disputed. On the old cases, which are no test of the changes, it grew the metal in 19 of the 24 that did (RPBE in 4, and rev-vdW-DF2 in 2 if every adsorbate crowds every other), and wrongly in 3 of the 11 that didn't. It was off by 78 K (16%; +58 K) in 18 lowest reported temperatures of growth, against 47 K for guessing, and by 267 K (50%; +255 K) in 8 of decomposition, or 126 K (24%; +37 K) with graphite, against 86 K. Temperatures outside 50 to 650 °C count as those ends, and without graphite 9 of the 15 precursors didn't decompose below 650 °C. Most of the processes that grew the metal burn the ligands of Ru, Rh or Ir, and none confirms the model's growth from a chloride, or of a silicide or an aluminide.", "Against the tabulated enthalpies of 26 whole reactions of 12 precursors (halides, carbonyls and RuO₄), for each molecule of precursor, the mean absolute error was 1.57 eV (47% of the mean size) in rev-vdW-DF2, 1.59 (47%) in r²SCAN+rVV10, 1.94 (57%) in optB88-vdW and 1.76 (52%) in RPBE. Every one was too far uphill in every method, so the methods' spread doesn't show this error. VASP repeated three of them in all but RPBE, and was a further 0.05 to 0.36 eV uphill (2% to 13% of the error). In rev-vdW-DF2, 93 differences between them of over 0.3 eV (5.1 on average) were 15% off, and 95% had the right sign. So rev-vdW-DF2 missed our pass mark (0.5 eV and 15%). For 3 that burn two precursors' ligands, the mean absolute error was 5.53 eV (8.9% of the mean size) in rev-vdW-DF2, 4.46 (7.1%) in r²SCAN+rVV10, 5.67 (9.1%) in optB88-vdW and 4.88 (7.8%) in RPBE. So rev-vdW-DF2 missed our pass mark (the same).", "Against 15 barriers of small molecules on Ru, Rh, Ir and NiAl, derived from measurements (three are those of functionals that match molecular beams, one of them RPBE), the mean absolute error was 0.41 eV (46% of the mean size) in rev-vdW-DF2, 0.50 (55%) in r²SCAN+rVV10, 0.35 (39%) in optB88-vdW and 0.16 (18%) in RPBE. On average rev-vdW-DF2 put the 7 from the gas 0.56 eV (77%) too low, the 5 splittings on the surface 0.29 eV (31%) too low and the 3 recombinations 0.28 eV (22%) too high. In rev-vdW-DF2, 29 differences between them of over 0.2 eV (0.87 on average) were 58% off, and 86% had the right sign. So rev-vdW-DF2 missed our pass mark (0.2 eV and 25%, with differences under 50% off and 85% right in sign). RPBE met it. Trends between faces are barely tested. No measured case had a halogen, a precursor or a large ligand, or was on Mo or a silicide.", "Against 9 binding energies of H, O and small molecules on Ru, Rh and Ir, derived from measurements, the mean absolute error was 0.33 eV (29% of the mean size) in rev-vdW-DF2, 0.49 (43%) in r²SCAN+rVV10, 0.33 (29%) in optB88-vdW and 0.29 (25%) in RPBE. In rev-vdW-DF2, all of them were too strong. RPBE's error is mostly that of NH₃ and two alkanes, which it binds too weakly or not at all. In rev-vdW-DF2, 7 differences between them of over 0.2 eV (0.61 on average) were 25% off, and 100% had the right sign. So rev-vdW-DF2 missed our pass mark (0.2 eV and 25%, with differences under 50% off and 85% right in sign). Trends between faces are barely tested. No measured case had a halogen, a precursor or a large ligand, or was on Mo or a compound."], "this_network": {"fragments": 103, "steps": {"with a saddle": 158}, "layers": 17}, "how_steps_are_given": "Each functional's list is the reaction energy and the barrier (electronic, in eV), and log10 of the rate constant per second at 200, 300 and 400 °C. All are for the bare face, and count from reactants that lie apart, so crowding changes them. A rate is the constant times each reactant's coverage, and a landing's is for one site at its dose's pressure. The bonds and the prefactor are rev-vdW-DF2's, and the prefactor goes with the electronic barrier at 300 °C. The lists of fastest steps rank only scissions, chosen transfers and desorption, and not additions or most other reverse steps, which may be faster.", "cycle": {"simulation": "rev-vdW-DF2's at 325 °C", "outcome": "unlimited growth, with solid C favoured", "its last cycle's balance for each Rh atom, to two figures, without traces but with side reactions, which an endless supply of gas can make huge": "Rh(acac)(CO)2(g) → Rh(s) + 0.82 CH2CO(g) + 1.1 C2H2(g) + 3.2 CO(g) + 1.7 H2(g)", "route": "One closed route along that cycle's net flows, for one unit of Rh. Others run beside it, so its net reaction needn't be the balance. On balance this route takes up no (CH3)3CNH2.", "net": {"reaction": "Rh(acac)(CO)2(g) → Rh(s) + CH2CO(g) + C2H2(g) + 3 CO(g) + 3/2 H2(g)", "electronic energy, and free energy at 200, 300 and 400 °C with each gas at 1 bar, in eV": {"rev-vdW-DF2": [6.89, 2.34, 1.53, 0.72], "r²SCAN+rVV10": [7.43, 2.88, 2.07, 1.27], "optB88-vdW": [6.75, 2.2, 1.39, 0.59], "RPBE": [6.24, 1.69, 0.88, 0.07]}, "agreement": "The functionals agree on the sign at 300 °C, where they differ by up to 1.19 eV, or 81% of its mean size.", "by_other_methods": {"about": "Enthalpy at 298 K, partly from measurement. The gases and the solid's free atoms are in each method, in Gaussians, with rev-vdW-DF2's vibrations. The atoms condense by their elements' measured enthalpies of sublimation (CRC Handbook, 2000), and a compound forms from its elements in rev-vdW-DF2. It has no spin–orbit coupling, whose lowering of a heavy atom would put deposition further downhill. No rate or simulation uses it. Against the tabulated enthalpies of 12 reductions of gaseous halides and oxides by H₂, the mean absolute error was 0.46 eV (20% of the mean size) in ωB97M-V, 0.55 (23%) in ωB97M(2) and 0.35 (15%) in CCSD(T). So ωB97M-V missed our pass mark (0.5 eV and 15%). On the 26 reactions by which the slabs' methods were checked, the mean absolute error was 0.72 eV (21% of the mean size) in ωB97M-V, 0.85 (25%) in ωB97M(2) and 0.32 (9.4%) in CCSD(T). On the 3 that burn ligands, the mean absolute error was 1.68 eV (2.7% of the mean size) in ωB97M-V, 1.68 (2.7%) in ωB97M(2) and 0.32 (2.1%) in CCSD(T) (on the 1 that gave a value). No scored case had Rh or Ir.", "enthalpy_at_25_°C_eV": {"CCSD(T)": 5.09, "ωB97M-V": 4.85, "ωB97M(2)": 5.41}}}, "doses": [{"dose": "Rh(acac)(CO)2", "sum": "Rh(acac)(CO)2(g) + CHC* → Rh(s) + CH3C(C)C* + CH2CO(g) + 3 CO(g) + 3/2 H2(g)", "steps": [{"step": "Rh(acac)(CO)2(g) → Rh(acac)(CO)2*", "rev-vdW-DF2": [-3.27, 0.0, 3.7, 3.7, 3.6], "r²SCAN+rVV10": [-3.95, 0.0, 3.7, 3.7, 3.6], "optB88-vdW": [-3.27, 0.0, 3.7, 3.7, 3.6], "RPBE": [-0.67, 0.0, 3.7, 3.1, 2.4]}, {"step": "Rh(acac)(CO)2* → Rh(CH3C(O)CHC(CH2)O)(CO)2* + H*", "rev-vdW-DF2": [-0.44, 0.35, 10.5, 10.9, 11.2], "r²SCAN+rVV10": [-0.55, 0.33, 10.7, 11.1, 11.4], "optB88-vdW": [-0.37, 0.43, 9.6, 10.2, 10.6], "RPBE": [-0.31, 0.42, 9.7, 10.3, 10.7], "bonds_at_the_saddle": "C–H 1.41 Å", "log10_prefactor": 14.0}, {"step": "Rh(CH3C(O)CHC(CH2)O)(CO)2* → Rh(CO)2* + CH3C(O)CHC(CH2)O*", "note": "Its top is the highest of several saddles.", "rev-vdW-DF2": [0.36, 1.0, 3.4, 5.2, 6.5], "r²SCAN+rVV10": [0.27, 1.09, 2.4, 4.4, 5.8], "optB88-vdW": [0.47, 1.01, 3.3, 5.2, 6.5], "RPBE": [0.46, 0.9, 4.5, 6.1, 7.3], "bonds_at_the_saddle": "Rh–O 2.11 Å", "log10_prefactor": 14.0}, {"step": "CH3C(O)CHC(CH2)O* → CH2C(O)CHC(CH2)O* + H*", "rev-vdW-DF2": [-0.4, 0.26, 10.7, 10.9, 11.1], "r²SCAN+rVV10": [-0.52, 0.2, 11.3, 11.4, 11.6], "optB88-vdW": [-0.29, 0.39, 9.3, 9.8, 10.2], "RPBE": [-0.12, 0.52, 7.9, 8.7, 9.2], "bonds_at_the_saddle": "C–H 1.44 Å", "log10_prefactor": 13.2}, {"step": "CH2C(O)CHC(CH2)O* → CH2C(O)CHC(CH)O* + H*", "rev-vdW-DF2": [0.54, 1.13, 3.2, 5.1, 6.4], "r²SCAN+rVV10": [0.63, 1.24, 2.0, 4.1, 5.5], "optB88-vdW": [0.62, 1.2, 2.4, 4.4, 5.8], "RPBE": [0.38, 0.99, 4.7, 6.3, 7.4], "bonds_at_the_saddle": "C–H 1.58 Å", "log10_prefactor": 15.0}, {"step": "CH2C(O)CHC(CH)O* → CH2C(O)CHCO* + CH*", "rev-vdW-DF2": [-0.68, 0.52, 7.8, 8.7, 9.4], "r²SCAN+rVV10": [-0.86, 0.52, 7.8, 8.7, 9.4], "optB88-vdW": [-0.59, 0.6, 7.0, 8.1, 8.8], "RPBE": [-0.45, 0.65, 6.4, 7.6, 8.4], "bonds_at_the_saddle": "C–C 1.82 Å", "log10_prefactor": 13.3}, {"step": "CH2C(O)CHCO* → CH2C(CH)O* + CO*", "rev-vdW-DF2": [-0.26, 0.82, 5.4, 6.9, 7.9], "r²SCAN+rVV10": [-0.28, 0.91, 4.4, 6.1, 7.3], "optB88-vdW": [-0.23, 0.81, 5.5, 7.0, 8.0], "RPBE": [-0.44, 0.6, 7.7, 8.8, 9.6], "bonds_at_the_saddle": "C–C 1.83 Å", "log10_prefactor": 14.1}, {"step": "CH2C(CH)O* → CH2C(C)O* + H*", "rev-vdW-DF2": [-0.1, 0.45, 10.3, 10.9, 11.4], "r²SCAN+rVV10": [-0.17, 0.56, 9.1, 10.0, 10.6], "optB88-vdW": [-0.02, 0.47, 10.1, 10.8, 11.3], "RPBE": [-0.04, 0.23, 12.6, 12.9, 13.1], "bonds_at_the_saddle": "C–H 1.55 Å", "log10_prefactor": 14.9}, {"step": "Rh(CO)2* → Rh(CO)* + CO*", "rev-vdW-DF2": [0.16, 0.29, 10.0, 10.6, 11.0], "r²SCAN+rVV10": [0.25, 0.35, 9.4, 10.1, 10.5], "optB88-vdW": [0.13, 0.24, 10.6, 11.0, 11.4], "RPBE": [0.0, 0.12, 11.8, 12.0, 12.2], "bonds_at_the_saddle": "Rh–O 3.14 Å", "log10_prefactor": 13.1}, {"step": "CH2C(C)O* → CH2CO* + C*", "rev-vdW-DF2": [-0.29, 0.55, 8.4, 9.3, 10.0], "r²SCAN+rVV10": [-0.39, 0.65, 7.3, 8.5, 9.3], "optB88-vdW": [-0.27, 0.54, 8.5, 9.4, 10.1], "RPBE": [-0.27, 0.39, 10.1, 10.8, 11.2], "bonds_at_the_saddle": "C–C 1.99 Å", "log10_prefactor": 14.2}, {"step": "CH2CO* → CH2CO(g)", "rev-vdW-DF2": [1.78, 1.78, -0.5, 2.7, 4.9], "r²SCAN+rVV10": [2.08, 2.08, -3.7, 0.0, 2.6], "optB88-vdW": [1.71, 1.71, 0.2, 3.3, 5.4], "RPBE": [0.81, 0.81, 9.8, 11.2, 12.1], "log10_prefactor": 18.3}, {"step": "Rh(CO)* → Rh* + CO*", "rev-vdW-DF2": [0.14, 0.35, 9.2, 9.9, 10.3], "r²SCAN+rVV10": [0.17, 0.31, 9.6, 10.2, 10.6], "optB88-vdW": [0.18, 0.34, 9.3, 9.9, 10.4], "RPBE": [0.25, 0.42, 8.5, 9.3, 9.8], "bonds_at_the_saddle": "Rh–C 2.54 Å", "log10_prefactor": 12.9}, {"step": "CO* → CO(g)", "times": "3", "rev-vdW-DF2": [2.1, 2.1, -5.7, -1.9, 0.7], "r²SCAN+rVV10": [2.3, 2.3, -7.8, -3.7, -0.8], "optB88-vdW": [2.0, 2.0, -4.6, -1.0, 1.5], "RPBE": [1.58, 1.58, -0.2, 2.7, 4.6], "log10_prefactor": 16.6}, {"step": "CH* → C* + H*", "rev-vdW-DF2": [0.28, 1.03, 3.5, 5.2, 6.4], "r²SCAN+rVV10": [0.17, 0.98, 3.9, 5.6, 6.8], "optB88-vdW": [0.35, 1.09, 2.8, 4.6, 5.9], "RPBE": [0.37, 1.1, 2.7, 4.5, 5.9], "bonds_at_the_saddle": "C–H 1.61 Å", "log10_prefactor": 14.2}, {"step": "CHC* + H* → CH2C*", "rev-vdW-DF2": [-0.33, 0.87, 4.1, 5.7, 6.8], "r²SCAN+rVV10": [-0.25, 0.92, 3.5, 5.2, 6.4], "optB88-vdW": [-0.46, 0.87, 4.0, 5.7, 6.8], "RPBE": [-0.49, 0.85, 4.3, 5.9, 7.0], "bonds_at_the_saddle": "C–H 1.48 Å", "log10_prefactor": 13.3}, {"step": "CH2C* + H* → CH3C*", "rev-vdW-DF2": [-0.23, 0.64, 6.2, 7.5, 8.4], "r²SCAN+rVV10": [-0.14, 0.68, 5.8, 7.1, 8.1], "optB88-vdW": [-0.3, 0.66, 6.1, 7.3, 8.2], "RPBE": [-0.42, 0.64, 6.3, 7.5, 8.4], "bonds_at_the_saddle": "C–H 1.61 Å", "log10_prefactor": 13.1}, {"step": "CH3C* + C* → CH3CC*", "rev-vdW-DF2": [0.58, 1.28, -0.8, 1.6, 3.3], "r²SCAN+rVV10": [0.7, 1.37, -1.7, 0.8, 2.6], "optB88-vdW": [0.57, 1.27, -0.6, 1.7, 3.4], "RPBE": [0.54, 1.26, -0.5, 1.8, 3.5], "bonds_at_the_saddle": "C–C 2.32 Å", "log10_prefactor": 12.9}, {"step": "CH3CC* + C* → CH3C(C)C*", "rev-vdW-DF2": [-0.06, 1.0, 2.2, 4.1, 5.4], "r²SCAN+rVV10": [0.09, 1.15, 0.6, 2.7, 4.2], "optB88-vdW": [-0.11, 0.96, 2.7, 4.5, 5.7], "RPBE": [-0.15, 0.94, 2.8, 4.6, 5.8], "bonds_at_the_saddle": "C–C 2.13 Å", "log10_prefactor": 12.9}, {"step": "2 H* → H2*, with no saddle by assumption", "times": "3/2", "note": "Many starts of H2* fell apart as they relaxed on the learned potential PET-MAD, so the simulation lets it split and rejoin with no saddle, beside any path that has one. DFT didn't test that.", "reaction_energy_eV": {"rev-vdW-DF2": 0.57, "r²SCAN+rVV10": 0.62, "optB88-vdW": 0.53, "RPBE": 0.53}}, {"step": "H2* → H2(g)", "times": "3/2", "rev-vdW-DF2": [0.47, 0.47, 9.4, 10.2, 10.7], "r²SCAN+rVV10": [0.65, 0.65, 7.4, 8.6, 9.3], "optB88-vdW": [0.39, 0.39, 10.3, 10.9, 11.3], "RPBE": [0.22, 0.22, 12.0, 12.3, 12.6], "log10_prefactor": 14.3}, {"step": "Rh* → Rh(s)", "reaction_energy_eV": {"rev-vdW-DF2": -1.55, "r²SCAN+rVV10": -1.62, "optB88-vdW": -1.47, "RPBE": -1.36}}]}, {"dose": "(CH3)3CNH2", "sum": "CH3C(C)C* → C2H2(g) + CHC*", "steps": [{"step": "CH3C(C)C* → CH3CC* + C*", "rev-vdW-DF2": [0.06, 1.07, 2.7, 4.6, 6.0], "r²SCAN+rVV10": [-0.09, 1.06, 2.7, 4.7, 6.0], "optB88-vdW": [0.11, 1.07, 2.7, 4.6, 6.0], "RPBE": [0.15, 1.09, 2.4, 4.4, 5.8], "bonds_at_the_saddle": "C–C 2.13 Å", "log10_prefactor": 14.0}, {"step": "CH3CC* → CH3C* + C*", "rev-vdW-DF2": [-0.58, 0.71, 5.2, 6.5, 7.4], "r²SCAN+rVV10": [-0.7, 0.67, 5.6, 6.8, 7.7], "optB88-vdW": [-0.57, 0.7, 5.3, 6.5, 7.4], "RPBE": [-0.54, 0.72, 5.1, 6.4, 7.3], "bonds_at_the_saddle": "C–C 2.32 Å", "log10_prefactor": 12.7}, {"step": "CH3C* → CH2C* + H*", "rev-vdW-DF2": [0.23, 0.87, 4.5, 5.9, 6.9], "r²SCAN+rVV10": [0.14, 0.82, 5.0, 6.4, 7.3], "optB88-vdW": [0.3, 0.96, 3.5, 5.1, 6.2], "RPBE": [0.42, 1.05, 2.5, 4.3, 5.5], "bonds_at_the_saddle": "C–H 1.61 Å", "log10_prefactor": 13.6}, {"step": "CH2C* → CHC* + H*", "rev-vdW-DF2": [0.33, 1.2, 2.2, 4.2, 5.6], "r²SCAN+rVV10": [0.25, 1.17, 2.6, 4.5, 5.8], "optB88-vdW": [0.46, 1.34, 0.8, 3.0, 4.6], "RPBE": [0.49, 1.34, 0.8, 3.0, 4.6], "bonds_at_the_saddle": "C–H 1.48 Å", "log10_prefactor": 14.8}, {"step": "C* + H* → CH*", "times": "2", "rev-vdW-DF2": [-0.28, 0.74, 5.5, 6.9, 7.8], "r²SCAN+rVV10": [-0.17, 0.82, 4.7, 6.2, 7.3], "optB88-vdW": [-0.35, 0.74, 5.5, 6.9, 7.9], "RPBE": [-0.37, 0.73, 5.6, 7.0, 8.0], "bonds_at_the_saddle": "C–H 1.61 Å", "log10_prefactor": 13.4}, {"step": "2 CH* → C2H2*", "rev-vdW-DF2": [0.46, 1.14, 0.6, 2.8, 4.3], "r²SCAN+rVV10": [0.57, 1.21, -0.1, 2.1, 3.7], "optB88-vdW": [0.4, 1.13, 0.7, 2.9, 4.4], "RPBE": [0.4, 1.13, 0.8, 2.9, 4.4], "bonds_at_the_saddle": "C–C 2.31 Å", "log10_prefactor": 12.8}, {"step": "C2H2* → C2H2(g)", "rev-vdW-DF2": [2.86, 2.86, -13.0, -7.8, -4.2], "r²SCAN+rVV10": [3.15, 3.15, -16.1, -10.4, -6.4], "optB88-vdW": [2.71, 2.71, -11.5, -6.6, -3.1], "RPBE": [2.1, 2.1, -5.0, -1.2, 1.5], "log10_prefactor": 17.3}]}]}, "competing_reactions": {"fastest_steps_of_each_reactant_and_ligand": {"Rh(acac)(CO)2*": [{"step": "Rh(acac)(CO)2* → Rh(acac)(CO)* + CO*", "rev-vdW-DF2": [-0.12, 0.24, 10.6, 11.0, 11.3], "r²SCAN+rVV10": [-0.1, 0.23, 10.6, 11.1, 11.4], "optB88-vdW": [-0.08, 0.25, 10.5, 10.9, 11.3], "RPBE": [-0.17, 0.24, 10.6, 11.0, 11.3], "bonds_at_the_saddle": "Rh–C 2.66 Å", "log10_prefactor": 13.1}, {"step": "Rh(acac)(CO)2* → Rh(CH3C(O)CHC(CH2)O)(CO)2* + H*", "values": "as above"}, {"step": "Rh(acac)(CO)2* → Rh(CO)2* + acac*", "note": "Its top is the highest of several saddles.", "rev-vdW-DF2": [0.21, 0.96, 3.4, 5.1, 6.4], "r²SCAN+rVV10": [0.13, 0.95, 3.4, 5.2, 6.4], "optB88-vdW": [0.35, 0.98, 3.1, 4.9, 6.2], "RPBE": [0.41, 0.9, 4.0, 5.6, 6.8], "bonds_at_the_saddle": "Rh–O 2.63 Å", "log10_prefactor": 13.6}, {"step": "Rh(acac)(CO)2* → Rh(acac)(CO)2(g)", "rev-vdW-DF2": [3.27, 3.27, -15.3, -9.2, -5.0], "r²SCAN+rVV10": [3.95, 3.95, -22.5, -15.2, -10.1], "optB88-vdW": [3.27, 3.27, -15.3, -9.3, -5.0], "RPBE": [0.67, 0.67, 12.4, 13.1, 13.1], "log10_prefactor": 19.5}], "(CH3)3CNH2*": [{"step": "(CH3)3CNH2* → CH3C(CH2)(CH3)NH2* + H*", "rev-vdW-DF2": [-0.02, 0.64, 6.9, 7.9, 8.6], "r²SCAN+rVV10": [-0.12, 0.6, 7.3, 8.2, 8.9], "optB88-vdW": [0.07, 0.75, 5.7, 6.9, 7.7], "RPBE": [0.28, 0.92, 4.0, 5.5, 6.5], "bonds_at_the_saddle": "C–H 1.52 Å", "log10_prefactor": 13.5}, {"step": "(CH3)3CNH2* → (CH3)3CNH2(g)", "rev-vdW-DF2": [1.44, 1.44, 2.5, 5.0, 6.7], "r²SCAN+rVV10": [1.67, 1.67, 0.0, 3.0, 5.0], "optB88-vdW": [1.51, 1.51, 1.7, 4.4, 6.2], "RPBE": [0.32, 0.32, 13.0, 13.1, 13.1], "log10_prefactor": 17.6}], "acac*": [{"step": "acac* → CH3C(O)CHC(CH2)O* + H*", "rev-vdW-DF2": [-0.29, 0.39, 10.5, 11.1, 11.4], "r²SCAN+rVV10": [-0.41, 0.32, 11.2, 11.6, 11.9], "optB88-vdW": [-0.25, 0.46, 9.8, 10.4, 10.9], "RPBE": [-0.26, 0.43, 10.1, 10.7, 11.2], "bonds_at_the_saddle": "C–H 1.42 Å", "log10_prefactor": 14.5}], "CO*": [{"step": "CO* → CO(g)", "values": "as above"}, {"step": "CO* → C* + O*", "rev-vdW-DF2": [0.96, 2.8, -16.9, -11.8, -8.2], "r²SCAN+rVV10": [0.79, 2.83, -17.2, -12.1, -8.4], "optB88-vdW": [1.0, 2.84, -17.4, -12.2, -8.5], "RPBE": [1.24, 3.04, -19.5, -13.9, -10.0], "bonds_at_the_saddle": "C–O 1.86 Å", "log10_prefactor": 12.8}]}, "the_precursor_alone": {"about": "One dose and purge of the precursor on the clean face at 400 °C, in rev-vdW-DF2's simulation.", "gases_given_off_less_taken_up_per_nm2": {"CO(g)": 180, "H2(g)": 93, "C2H2(g)": 57, "Rh(acac)(CO)2(g)": -51, "CH2CO(g)": 30}, "left_on_each_nm2": {"C2*": 4.8, "C*": 1.1, "CHC*": 0.07}, "one_of_its_routes": "Rh(acac)(CO)2(g) → Rh(s) + CH2CO(g) + C2H2(g) + 3 CO(g) + 3/2 H2(g)", "steps": [{"step": "Rh(acac)(CO)2(g) → Rh(acac)(CO)2*", "values": "as above"}, {"step": "Rh(acac)(CO)2* → Rh(CH3C(O)CHC(CH2)O)(CO)2* + H*", "values": "as above"}, {"step": "Rh(CH3C(O)CHC(CH2)O)(CO)2* → Rh(CO)2* + CH3C(O)CHC(CH2)O*", "values": "as above"}, {"step": "CH3C(O)CHC(CH2)O* → CH2C(O)CHC(CH2)O* + H*", "values": "as above"}, {"step": "CH2C(O)CHC(CH2)O* → CH2C(O)CHC(CH)O* + H*", "values": "as above"}, {"step": "CH2C(O)CHC(CH)O* → CH2C(O)CHCO* + CH*", "values": "as above"}, {"step": "CH2C(O)CHCO* → CH2C(CH)O* + CO*", "values": "as above"}, {"step": "CH2C(CH)O* → CH2C(C)O* + H*", "values": "as above"}, {"step": "Rh(CO)2* → Rh(CO)* + CO*", "values": "as above"}, {"step": "CH2C(C)O* → CH2CO* + C*", "values": "as above"}, {"step": "CH2CO* → CH2CO(g)", "values": "as above"}, {"step": "Rh(CO)* → Rh* + CO*", "values": "as above"}, {"step": "CO* → CO(g)", "times": "3", "values": "as above"}, {"step": "C* + H* → CH*", "values": "as above"}, {"step": "2 CH* → C2H2*", "values": "as above"}, {"step": "C2H2* → C2H2(g)", "values": "as above"}, {"step": "2 H* → H2*", "times": "3/2", "rev-vdW-DF2": [0.57, 0.59, 7.6, 8.9, 9.8], "r²SCAN+rVV10": [0.62, 0.63, 7.1, 8.5, 9.4], "optB88-vdW": [0.53, 0.57, 8.1, 9.3, 10.1], "RPBE": [0.53, 0.55, 8.1, 9.3, 10.1], "bonds_at_the_saddle": "H–H 1.17 Å", "log10_prefactor": 14.1}, {"step": "H2* → H2(g)", "times": "3/2", "values": "as above"}, {"step": "Rh* → Rh(s)", "values": "as above"}]}, "by_thermodynamics": {"about": "Each reactant's most favourable overall reaction by itself or with the film, whatever its rate, among the calculated solids and this network's gases, by rev-vdW-DF2's free energy at 300 °C.", "Rh(acac)(CO)2": {"reaction": "Rh(acac)(CO)2(g) → Rh(s) + 13/4 C(s) + 2 CO2(g) + 7/4 CH4(g)", "electronic energy, and free energy at 200, 300 and 400 °C with each gas at 1 bar, in eV": {"rev-vdW-DF2": [-2.56, -4.16, -4.47, -4.76], "r²SCAN+rVV10": [-2.56, -4.16, -4.46, -4.75], "optB88-vdW": [-2.48, -4.07, -4.38, -4.67], "RPBE": [-2.2, -3.8, -4.1, -4.4]}, "agreement": "The functionals agree on the sign at 300 °C, where they differ by up to 0.37 eV, or 9% of its mean size."}, "(CH3)3CNH2": {"reaction": "(CH3)3CNH2(g) → 5/4 C(s) + 1/2 N2(g) + 11/4 CH4(g)", "electronic energy, and free energy at 200, 300 and 400 °C with each gas at 1 bar, in eV": {"rev-vdW-DF2": [-0.53, -2.19, -2.48, -2.77], "r²SCAN+rVV10": [-0.49, -2.15, -2.44, -2.73], "optB88-vdW": [-0.62, -2.29, -2.58, -2.87], "RPBE": [-0.92, -2.58, -2.88, -3.17]}, "agreement": "The functionals agree on the sign at 300 °C, where they differ by up to 0.44 eV, or 17% of its mean size."}}, "decomposition_in_the_gas": {"method": "Single points in Gaussian bases in our DFT code, on PBE0-D3(BJ) structures, for the single steps that a search with the learned potential OrbMol-v2 found likeliest. Saddles have transition-state theory's rates, and bonds that break without one a ceiling, from rejoining at every collision. The rates are for 10 Pa of the vapour in 100 Pa of N2, and are forward ones alone, so less is lost where the products rejoin. Surfaces, chains and routes of several steps aren't counted, and can be far faster. Against 5 measured rates of silanes' and aluminium alkyls' eliminations at high pressure, the rates were off by a mean factor of 18.1 in ωB97M-V, 19.8 in PBE0-D3(BJ) and 86.0 in r²SCAN-D4. As free-energy barriers, in ωB97M-V, 8 differences between them of over 0.2 eV (0.68 on average) were 29% off, and 100% had the right sign. So ωB97M-V missed our pass mark (tenfold, with differences under 50% off and 85% right in sign). No transition metal's rate was checked, nor the slowing at low pressure. These rates aren't in the simulation.", "Rh(acac)(CO)2": {"no_result": "It isn't given here."}, "(CH3)3CNH2": {"fastest_at_400_°C": "(CH3)3CNH2 → CH3C(CH3)NH2 + CH3", "log10 of a ceiling on the calculated channels' forward rate per second at 200, 300 and 400 °C": {"ωB97M-V": [-17.9, -11.6, -7.0], "PBE0-D3(BJ)": [-16.1, -9.9, -5.6], "r²SCAN-D4": [-13.8, -7.9, -3.9], "ωB97M(2)": [-18.6, -12.3, -7.6], "CCSD(T)": [-18.3, -11.8, -7.1]}}}}, "simulated_growth": {"about": "Simulated every 25 °C. Growth is the metal's atoms a nm² in the last cycle, and counts from 0.15. It's unlimited, as in chemical vapour deposition, if it's over 30 or if a dose of the precursor by itself still deposits over a quarter as much after 200 to 1,900 s of it, on the shared steps, which lack any traps or routes that this cycle's add. That deposit may then still be changing, by tenfold or more. What one reactant deposits otherwise is named at about that share, and etching is a net loss of the metal. Such rates assume an endless supply of gas. Self-limited growth needn't be saturated, since the cycle may clear the residues that stop a reactant by itself. A window is where growth is self-limited, the metal's share of the deposit is within 9 at.% of the film's, the precursor doesn't go on depositing with its residues, and no foreign solid is named. One is named only if it's favoured at the end of every dose (in unlimited growth, of the precursor's), among the elements and the incomplete set of compounds, nearly all binary, that were calculated. The face also has to hold over one atom a nm² of each of its foreign elements, even if only in whole ligands, so a solid may be favoured within a window too. Of several, the one that gains most for each of its atoms is named, though another may be more stable. All four functionals put every checked deposition from a halide, a carbonyl or RuO4 too far uphill, by about half of its enthalpy's mean size, so a lack of growth, or etching, may be false even where they agree.", "doubt": "The precursor's carbon has no sink in the model's main runs, so any that stays shuts the face, and limits the growth by assumption. A lack of deposition by the precursor alone, or a window's upper end, is therefore no sign that it's stable. In the other limit, if its carbon can also become graphite with no barrier, which may be too easy, the precursor alone first goes on depositing at 150 °C in rev-vdW-DF2. Only bare C atoms and chains become graphite, so any other fragments can jam the face, and delay that by over 100 K.", "rev-vdW-DF2": {"outcomes": {"50 to 300 °C": "no growth of Rh, with solid C favoured", "325 to 650 °C": "unlimited growth, with solid C favoured"}, "°C": [100, 150, 200, 250, 300, 350, 400], "Rh in a cycle": [0.011, 0, 0, 0, 0.061, 0.99, 5.3], "Rh from the precursor alone, with no sink for its carbon": [0.0079, 0, 0.009, 0.26, 1.7, 11, 47], "Rh from the precursor alone, if its residues can form solids, and its carbon graphite, with no barrier": [0.013, 1.1, 26, 460, 4900, 30000, 100000], "C left in broken ligands by its first dose": [5.2, 6.8, 14, 12, 11, 11, 11], "at_300_°C_where_the_cycles_give_no_growth": {"left_on_each_nm2": {"CH3C(C)C*": 4.0, "C2*": 0.39, "N*": 0.21, "CHC*": 0.067}, "most_limiting_step": "C2H2* → C2H2(g), in the dose and purge of (CH3)3CNH2. Its barrier on the bare face is 2.86 eV. Made ten times faster both ways, it raises the growth a few cycles later from 0.061 to 0.33, the most of 15 tried that pile up no residue. Over the last 20 of 200 more cycles the mean growth is 0.34 with that haste, and 0.061 without."}}, "r²SCAN+rVV10": {"outcomes": {"50 to 325 °C": "no growth of Rh, with solid C favoured", "350 to 650 °C": "unlimited growth, with solid C favoured"}, "°C": [100, 150, 200, 250, 300, 350, 400], "Rh in a cycle": [0, 0, 0, 0, 0.007, 0.16, 1.4], "Rh from the precursor alone, with no sink for its carbon": [0, 0.029, 0, 0.042, 0.4, 2.4, 14], "Rh from the precursor alone, if its residues can form solids, and its carbon graphite, with no barrier": [0.0082, 0.077, 3.3, 69, 860, 7000, 40000], "still_changing_in_the_last_cycle": "150 °C", "C left in broken ligands by its first dose": [8.6, 6.2, 9.4, 14, 12, 12, 12], "at_325_°C_where_the_cycles_give_no_growth": {"left_on_each_nm2": {"CH3C(C)C*": 4.0, "C2*": 0.41, "N*": 0.25, "CHC*": 0.07}, "most_limiting_step": "C2H2* → C2H2(g), in the dose and purge of (CH3)3CNH2. Its barrier on the bare face is 3.15 eV. Made ten times faster both ways, it raises the growth a few cycles later from 0.038 to 0.19, the most of 22 tried that pile up no residue. Over the last 20 of 200 more cycles the mean growth is 0.19 with that haste, and 0.038 without."}}, "optB88-vdW": {"outcomes": {"50 to 250 °C": "no growth of Rh, with solid C favoured", "275 to 650 °C": "unlimited growth, with solid C favoured"}, "°C": [100, 150, 200, 250, 300, 350, 400], "Rh in a cycle": [0.01, 0, 0, 0.027, 0.54, 4.7, 30], "Rh from the precursor alone, with no sink for its carbon": [0.021, 0, 0.16, 2.5, 22, 140, 510], "Rh from the precursor alone, if its residues can form solids, and its carbon graphite, with no barrier": [0.02, 2.9, 15, 160, 2500, 26000, 120000], "still_changing_in_the_last_cycle": "100 °C", "C left in broken ligands by its first dose": [9.2, 9.7, 15, 12, 11, 10, 10], "at_250_°C_where_the_cycles_give_no_growth": {"left_on_each_nm2": {"CH3C(C)C*": 4.3, "C2*": 0.072, "N*": 0.071}, "most_limiting_step": "C2H2* → C2H2(g), in the dose and purge of Rh(acac)(CO)2. Its barrier on the bare face is 2.71 eV. Made ten times faster both ways, it raises the growth a few cycles later from 0.027 to 0.17, the most of 15 tried that pile up no residue. Over the last 20 of 200 more cycles the mean growth is 0.17 with that haste, and 0.027 without."}}, "RPBE": {"outcomes": {"50 to 650 °C": "no growth of Rh, with solid C favoured"}, "°C": [100, 150, 200, 250, 300, 350, 400], "Rh in a cycle": [0, 0, 0, 0, 0, 0, 0], "Rh from the precursor alone, with no sink for its carbon": [0.0064, 0, 0, 0, 0, 0, 0], "Rh from the precursor alone, if its residues can form solids, and its carbon graphite, with no barrier": [0.021, 0.55, 3.9, 23, 150, 210, 120], "C left in broken ligands by its first dose": [1.8, 1.8, 2.5, 3.0, 2.8, 2.6, 2.5], "at_400_°C_where_the_cycles_give_no_growth": {"left_on_each_nm2": {"C*": 3.9, "C2*": 0.12}, "most_limiting_step": "The face is still slowly filling with C, of which the doses remove less than they bring."}}, "rev-vdW-DF2, if every adsorbate crowds every other": {"50 to 300 °C": "no growth of Rh, with solid C favoured", "325 to 650 °C": "unlimited growth, with solid C favoured"}}, "one_simulated_cycle": {"about": "Cycle 100 of rev-vdW-DF2's simulation at 325 °C, on each nm². Only the largest amounts are given.", "doses": [{"dose": "Rh(acac)(CO)2", "gases_given_off_less_taken_up": {"CO(g)": 1.0, "Rh(acac)(CO)2(g)": -0.32, "H2(g)": 0.29, "CH2CO(g)": 0.27, "C2H2(g)": 0.18}, "left_after_its_purge": {"CH3C(C)C*": 4.0, "C2*": 0.43, "N*": 0.34, "CHC*": 0.083}}, {"dose": "(CH3)3CNH2", "gases_given_off_less_taken_up": {"H2(g)": 0.24, "C2H2(g)": 0.18, "(CH3)3CNH2(g)": -0.0061}, "left_after_its_purge": {"CH3C(C)C*": 3.7, "C2*": 0.77, "N*": 0.35, "CHC*": 0.11, "C*": 0.07}}]}, "simulated_window_up_to_400_°C": {"rev-vdW-DF2": "none", "r²SCAN+rVV10": "none", "optB88-vdW": "none", "RPBE": "none", "agreement": "No functional has one.", "rev-vdW-DF2, if every adsorbate crowds every other": "none"}}